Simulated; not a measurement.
{"formula": "YMgNiPd", "space_group": "F-43m", "property": "Bader charges", "method": {"name": "r²SCAN, with Bader's analysis of the density", "program": "our DFT code", "known_error": "In our tests on over 100 crystals, our DFT code's and VASP's mean charges of an element differed by 0.01 e in the median, and by about 0.3 e at most, in perchlorates, where our DFT code's match a calculation with all the electrons."}, "notes": ["A Bader charge is not an oxidation state: in a salt it's usually smaller, and in an alloy it also counts how the atoms share the space.", "Our own script averages the atoms' charges, and gives any maximum of the density on a bond between two like atoms of a non-metal or metalloid to those atoms.", "Electrons between the atoms, as in an electride, count as an atom's unless the density has a maximum there."], "values": {"mean_charges_e": {"Y": 1.62, "Mg": 1.52, "Ni": -1.34, "Pd": -1.8}, "mean_basin_volumes_Å3": {"Y": 14.6, "Mg": 6.3, "Ni": 22.9, "Pd": 27.8}}, "structure": {"cell": {"a": 6.591}, "sites": [["Y", "4a", 0, 0, 0], ["Mg", "4b", 0.5, 0.5, 0.5], ["Ni", "4c", 0.25, 0.25, 0.25], ["Pd", "4d", 0.75, 0.75, 0.75]], "relaxed_in": "r²SCAN", "starting_structure": "a calculated one from the Alexandria database"}, "ground_state": {"method": "r²SCAN", "program": "our DFT code", "energy_above_hull_meV_per_atom": 114, "magnetic_order": "none"}, "run_times": {"this_property": ["Our DFT code, r²SCAN single point with Bader charges (4 atoms, 14×14×14 k-mesh): 21 s on 4 vCPUs (Intel Xeon)."]}}